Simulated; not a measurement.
{"formula": "HgC2NH8Br3", "space_group": "P2_1/m", "property": "refractive index and optical absorption", "method": {"name": "r²SCAN+rVV10 by independent particles, moved to HSE06's gap, without excitons, local fields, phonons or spin–orbit coupling", "program": "dft", "known_error": "In our tests on three crystals of molecules or rare-gas atoms the refractive index was 6 to 9% too high, partly because their relaxed cells are denser than the measured ones."}, "notes": ["Local fields, which are strong in a molecule or a molecular ion, would lower the index most along its bonds, and can halve the birefringence. If p, d or f levels of Hg form a band edge, spin–orbit coupling mixes them, which can brighten a weak or forbidden transition, though not one that parity forbids, and can shrink the spread between polarisations.", "The onsets rest on HSE06's gap, which is too narrow in such crystals, and leave out excitons, which lower a real edge and so take back much of that error, or reverse it. In our two tests, that gap lay 0.3 and 0.4 eV above the measured edge of absorption.", "The remaining notes are on the crystal's structure and ground state.", "In a crystal of molecules, the gap in r²SCAN+rVV10 was typically 35 to 45% narrower than by G₀W₀ in our tests."], "caution": "Some of these results are doubtful; see the notes after them.", "structure": {"cell": {"a": 6.727, "b": 6.365, "c": 10.047, "beta": 96.15}, "sites": [["N", "2e", 0.0887, 0.25, 0.2091], ["H", "2e", 0.2215, 0.25, 0.1672], ["H", "2e", 0.9657, 0.25, 0.5305], ["H", "4f", 0.0114, 0.1178, 0.1743], ["H", "4f", 0.1573, 0.6108, 0.6065], ["H", "4f", 0.2169, 0.1112, 0.3858], ["Hg", "2e", 0.4357, 0.25, 0.8633], ["C", "2e", 0.1267, 0.25, 0.3585], ["C", "2e", 0.9328, 0.25, 0.4217], ["Br", "2e", 0.0341, 0.25, 0.8686], ["Br", "2e", 0.5164, 0.25, 0.6276], ["Br", "2e", 0.5647, 0.25, 0.1145]], "relaxed_in": "r²SCAN+rVV10", "starting_structure": "a calculated one from the Materials Project"}, "values": {"refractive_index_at_long_wavelengths": 1.83, "electronic_permittivity": 3.34, "refractive_index_at_589_nm": 1.88, "refractive_index_at_589_nm_by_polarisation": {"along b": 1.81, "nearly perpendicular to the bc plane": 1.87, "at 6° from c": 1.96}, "birefringence_at_long_wavelengths": 0.124, "birefringence_at_589_nm": 0.144, "abbe_number": 21, "onset_of_direct_absorption_at_1_per_μm_eV": 3.93, "onset_above_band_gap_eV": 0.1, "onset_of_direct_absorption_at_10_per_μm_eV": 4.12, "direct_absorption_at_589_nm_per_μm": 0, "efficiency_of_an_ideal_solar_cell_0.5_μm_thick_by_direct_absorption_percent": 0.1}, "ground_state": {"method": "r²SCAN+rVV10", "program": "dft", "energy_above_hull_meV_per_atom": 30, "magnetic_order": "none"}, "notes_on_the_results": {"notes": ["Every transition is moved up by 0.80 eV, which makes the least direct gap 3.89 eV, as in HSE06. The band gap in HSE06 is 3.83 eV, and without phonons nothing is absorbed between the two.", "The transition across r²SCAN+rVV10's least direct gap, at Γ, is weak: its Kane energy 2|p|²/m is 0.59 eV, as a mean over polarisations. That is summed over the 2 transitions within about 0.03 eV of the lowest. The first transition at that point whose mean Kane energy is 1 eV or more lies 1.38 eV higher.", "Some polarisation reaches 1 per μm at 3.90 eV, and at 4.03 eV all of them do, a spread of 0.13 eV. The first polarisation lies at 27° from a and the last at 17° from c, 86° apart.", "Up to 11 eV, the mean ε₂, smoothed by 0.1 eV, has 5 peaks, of which the lowest in energy and the most prominent are 2.1 at 4.8 eV, 3.9 at 6.2 eV, 3.3 at 7.4 eV and 3.7 at 10.2 eV.", "Spin–orbit coupling, which is left out, narrows the least direct gap by 0.09 eV, and may move the onsets by as much."]}, "run_times": {"this_property": ["HSE06 single point with band energies (30 atoms, 18 k-points, bands at 7 k-points): 37 s on 16 vCPUs (Intel Xeon).", "r²SCAN+rVV10 single point with independent-particle optics (30 atoms, 48 k-points, 153 bands, k·p interpolation between the k-points): 59 s on 16 vCPUs (Intel Xeon).", "r²SCAN+rVV10 single point with independent-particle optics (30 atoms, 48 k-points, 1 k-point for the optics, 48 empty bands): 18 s on 16 vCPUs (AMD EPYC).", "Together these used 30 vCPU-minutes."]}}